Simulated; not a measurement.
{"formula": "Ca4Cu4Si3", "space_group": "Cmcm", "property": "optical response and colour of a metal", "method": {"name": "r²SCAN", "program": "dft", "known_error": "In our tests on 21 metals, its reflectance near 633 nm missed the measured one by 4 percentage points in the median, but by 19 to 28 in copper, TiN and AuAl₂, and in an earlier test by 38 in VN."}, "notes": ["The spectrum is that of independent particles, without local fields or spin–orbit coupling. The free electrons' damping isn't calculated, but taken as 0.1 eV. The transitions between bands are smeared by 0.1 eV, and their lifetimes, which would smooth peaks and dips, are left out.", "A reflectance is a flat surface's at normal incidence, and the colour is that of its mirror reflection in daylight. They and ε are means over polarisations. The film is free-standing and has that mean ε, and the sunlight is AM1.5G. The sphere is far smaller than the wavelength, and a value for a range is a mean over photon energy.", "r²SCAN puts the filled d bands of Cu too high, so any transitions from them begin too low, in a true metal by some tenths of an eV.", "The lowest plasmon is taken as the first energy at which ε₁ rises through zero with an ε₂ under 2, or under 5 if that zero is sharp. The strongest peak of energy loss can lie far higher. Over 8 eV ε₁ often grazes zero, so the plasmon can be many eV wide, and another zero could have counted. Its energy hasn't been tested against measurement."], "structure": {"cell": {"a": 4.216, "b": 10.304, "c": 19.915}, "sites": [["Ca", "4a", 0, 0, 0], ["Ca", "4c", 0, 0.2698, 0.25], ["Ca", "8f", 0, 0.4434, 0.6524], ["Cu", "8f", 0, 0.1518, 0.643], ["Cu", "8f", 0, 0.269, 0.5323], ["Si", "4c", 0, 0.9655, 0.25], ["Si", "8f", 0, 0.2825, 0.0887]], "relaxed_in": "r²SCAN", "starting_structure": "a guess, made by putting other elements into another crystal's structure, and relaxing or resizing it with learned potentials"}, "values": {"unscreened_plasma_energy_of_free_electrons_eV": 2.69, "least_unscreened_plasma_energy_over_polarisations_eV": 1.78, "polarisation_of_plasmon_and_onset": "along a", "lowest_plasmon_eV": 13.18, "interband_onset_eV": null, "reflectance_percent": {"450 nm": 48, "550 nm": 55, "633 nm": 54, "650 nm": 53}, "permittivity_at_633_nm": {"ε1": -0.14, "ε2": 18}, "interband_ε2": {"0.5 eV": 47, "0.75 eV": 23, "1 eV": 22, "1.25 eV": 25, "1.5 eV": 20, "2 eV": 18, "3 eV": 8.3, "5 eV": 6.6}, "plasmonic_quality_−ε1/ε2_at_633_nm": 0.01, "colour_CIELAB": {"L*": 79, "a*": -2, "b*": 6, "C*": 6}, "sunlight_absorbed_by_an_opaque_piece_percent": 46, "daylight_through_a_10_nm_film_percent": 29, "width_of_hyperbolic_range_eV": 0.0, "absorption_of_a_small_sphere_in_water_um2_per_um3": {"400 to 700 nm": 23, "700 to 1350 nm": 5.3}, "mean_interband_ε2_from_800_to_2500_nm": 25}, "ground_state": {"method": "r²SCAN", "program": "dft", "energy_above_hull_meV_per_atom": 4, "magnetic_order": "none"}, "notes_on_the_results": {"notes": ["The free electrons' plasma energy is 2.69 eV (3.7 along a, 1.8 along b and 2.3 along c). The plasmon is given for light polarised along a, where the crystal conducts best. That polarisation's ε₁ first rises through zero at 3.47 eV, but with an ε₂ of 5.8 that is too damped to count as a plasmon. The lowest zero that is sharp, or has little loss, is the plasmon at 13.18 eV.", "For light polarised along a, the ε₂ of the transitions between bands is already over 1 at 0.3 eV, the lowest energy that is looked at, so no onset is given. A clear window, in which it stays under 1 just above the plasmon, is looked for only where the plasmon lies under 5 eV.", "At 633 nm, by axis, ε is −4.5 + 16i along a, 7.5 + 20i along b and −3.4 + 19i along c. Depending on the polarisation, it reflects 56% along a, 49% along b and 57% along c, a contrast of 8 points.", "The absorption of a small sphere of it in water has no strong, clear peak between 0.5 and 5 eV, but rises to 69 μm² per μm³ by 5 eV. The sphere's plasmon needs ε₁ near −3.5 and a small ε₂.", "From 0.66 eV to 2.30 eV, ε₁ is negative for one polarisation and positive for another, and that is the widest of several such stretches. But to count as hyperbolic it has to be larger in size than ε₂ in both, and no such range is 0.05 eV wide. Within that stretch it comes nearest at 0.82 eV, where ε is −16 + 33i along a, 5.8 + 11i along b and 6.0 + 21i along c."]}, "run_times": {"this_property": ["r²SCAN single point with independent-particle optics (22 atoms, 160 k-points, 80-point k-mesh for the optics, 294 bands, k·p interpolation between the k-points): 2.1 min on 16 vCPUs (Intel Xeon)."]}}